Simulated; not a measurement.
{"formula": "LaCuAu4Al2", "space_group": "R-3m", "property": "relaxed structure and formation energy", "method": {"name": "r²SCAN", "program": "our DFT code", "known_error": "On alloys and other crystals with few anions or none in our tests, it missed measured formation enthalpies by 0.05 eV per atom and volumes by 1.5% on average. Its competing phases and elements may have used any of our builds. Put on one zero, their energies agreed within 0.13 meV per atom in nine of ten, but about one magnetic run in fifty ended in another state."}, "notes": ["A learned potential took the relaxation's first steps, and DFT finished it. No distortion of lower symmetry was looked for, except any that an order of spins or orbitals brings, so the crystal may be unstable against one.", "The values with spin–orbit coupling rest on a further run, with no atom moved. All the others leave it out. In our tests on six compounds, our DFT code and VASP differed by 0.01 eV per atom on average in the coupling's effect on the formation energy.", "The hull is built from a list of measured and predicted phases of these elements, in the same method. Most of those were relaxed by a learned potential and then loosely by DFT, which in a few left the potential's cell as it was.", "In our tests the cohesive energies of 22 transition metals missed by 0.4 eV per atom on average, and a compound carries its elements' errors in proportion.", "The states at the Fermi level are averaged over about 0.1 eV.", "A label such as Au1 counts that element's sites, in the structure's order.", "The formation energy is relative to double hcp La, fcc Cu, fcc Au and fcc Al.", "Our list of phases has no other structure of this formula, so none was compared."], "structure": {"cell": {"a": 4.382, "c": 27.347}, "sites": [["La", "3a", 0, 0, 0], ["Cu", "3b", 0, 0, 0.5], ["Au", "6c", 0, 0, 0.1342], ["Au", "6c", 0, 0, 0.4024], ["Al", "6c", 0, 0, 0.2347]], "relaxed_in": "r²SCAN", "before_relaxation": {"source": "a calculated one from the Alexandria database", "space_group": "R-3m", "cell": {"a": 4.436, "c": 27.334}, "sites": [["La", "3a", 0, 0, 0], ["Cu", "3b", 0, 0, 0.5], ["Au", "6c", 0, 0, 0.1335], ["Au", "6c", 0, 0, 0.401], ["Al", "6c", 0, 0, 0.2353]]}}, "values": {"formation_energy_eV_per_atom": -0.542, "energy_above_hull_meV_per_atom": 72, "cohesive_energy_eV_per_atom": 4.13, "band_gap_eV": 0.0, "states_at_fermi_level_per_eV_per_atom": 0.34, "unenhanced_sommerfeld_coefficient_mJ_per_K2_per_mol_of_atoms": 0.8, "density_g_per_cm3": 11.44, "volume_Å3_per_atom": 18.95, "magnetic_order": "none", "formation_energy_with_spin_orbit_eV_per_atom": -0.562, "band_gap_with_spin_orbit_eV": 0.0, "states_at_fermi_level_with_spin_orbit_per_eV_per_atom": 0.35, "dimensions_of_bonding": 3, "is_polar": false, "nearest_neighbours_Å": {"Au–Al": 2.66, "Cu–Au": 2.67, "La–Au": 3.16}, "neighbours": {"La": "6 Au at 3.16 Å [octahedron]", "Cu": "8 Au (2 at 2.67 and 6 at 2.68 Å) and 6 Al at 3.14 Å", "Au1": "3 Cu at 2.68 Å, 4 Al (3 at 2.71 and 1 at 2.75 Å) and 6 Au at 3.09 Å", "Au2": "3 Al at 2.66 Å, 1 Cu at 2.67 Å, 3 Au at 3.09 Å and 3 La at 3.16 Å", "Al": "7 Au (3 at 2.66, 3 at 2.71 and 1 at 2.75 Å) and 3 Cu at 3.14 Å"}, "shortest_distances_of_other_pairs_Å": {"La–Al": 3.7}, "lowest_mixture_of_other_formulas": [{"formula": "La2Au6Al3", "space_group": "R-3c", "share_of_atoms": 0.458, "formation_energy_eV_per_atom": -0.79, "structure_is_by_analogy": true}, {"formula": "La2Au9Al3", "space_group": "C2/c", "share_of_atoms": 0.292, "formation_energy_eV_per_atom": -0.654, "structure_is_from": "Alexandria"}, {"formula": "Cu2AuAl", "space_group": "Pmmn", "share_of_atoms": 0.25, "formation_energy_eV_per_atom": -0.245, "structure_is_by_analogy": true}], "energy_above_that_mixture_meV_per_atom": 72}, "notes_on_the_results": {"notes": ["No lower state came from starting with parallel spins."]}, "run_times": {"relaxation_and_ground_state": ["The learned potential PET-MAD, first guess at the structure, which DFT may not use (8 atoms): 13 s on 4 vCPUs (AMD EPYC).", "Our DFT code, r²SCAN single point, 5 runs (8 atoms): from 9 s (64 k-points, spin-polarised) to 24 s (722 k-points) on 4 vCPUs (Intel Xeon), summing to 77 s.", "Our DFT code, r²SCAN relaxation (8 atoms, 338 k-points, 5 steps): 7 s on 16 vCPUs (AMD EPYC).", "Our DFT code, r²SCAN single point with band energies (8 atoms, 392 k-points, bands at 156 k-points): 10 s on 16 vCPUs (AMD EPYC).", "Our DFT code, r²SCAN single point with density of states (8 atoms, 196 k-points, 1,568-point k-mesh for the density of states): 7 s on 16 vCPUs (AMD EPYC).", "Our DFT code, r²SCAN+SOC single point with density of states (8 atoms, 196 k-points, 1,568-point k-mesh for the density of states): 48 s on 16 vCPUs (Intel Xeon).", "Together these used 25 vCPU-minutes."]}}